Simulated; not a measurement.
{"formula": "Ba5Nb4O15", "space_group": "P-3m1", "property": "the electronic and static permittivities, Born charges and optical vibrations at Γ", "method": {"name": "the dielectric response, starting from the crystal as relaxed in PBE+D3", "program": "our DFT code", "run_in": "PBE+D3", "as_run": ["Our DFT code calculated the response to a field and the vibrations at Γ by perturbation theory in PBE+D3, for the relaxed crystal."], "by_quantity": ["birefringence: PBE+D3, of the electrons alone, at long wavelengths; in size", "refractive index: PBE+D3, of the electrons alone, at long wavelengths"], "in_general": "Perturbation theory gives the electronic permittivity and, except in most magnets, the Born charges. Where it can't take the ground state's functional, another stands in. Harmonic vibrations give the ions' part. Against measurements, r²SCAN's electronic permittivity was typically 5% off (HSE06's 2%), at worst 31% high or 66% low, and the top frequency 3%. Across 120 crystals, r²SCAN's static permittivity was typically 4% off below 20, and 21% above. Our DFT code gives the electrons' response and force constants. A repeat uses VASP. Our own scripts take slopes where runs give only forces or Berry phases, impose symmetry and sum rules, find the modes, and apply Gonze and Lee's formulas."}, "notes": ["Our DFT code calculated the response to a field and the vibrations at Γ by perturbation theory in PBE+D3, for the relaxed crystal."], "values": {"electronic_permittivity": 5.04, "static_permittivity": 77.8, "refractive_index": 2.245, "birefringence": 0.14, "lowest_optical_vibration_at_Γ_in_cm⁻¹": 63, "highest_vibration_at_Γ_without_the_longitudinal_shift_in_cm⁻¹": 829, "highest_vibration_at_Γ_with_the_longitudinal_shift_in_cm⁻¹": 834}, "structure": {"cell": {"a": 5.806, "c": 11.801}, "sites": [["Ba", "1a", 0, 0, 0], ["Ba", "2d", "1/3", "2/3", 0.209], ["Ba", "2d", "1/3", "2/3", 0.5709], ["Nb", "2c", 0, 0, 0.3176], ["Nb", "2d", "1/3", "2/3", 0.8948], ["O", "3e", 0.5, 0, 0], ["O", "6i", 0.1643, 0.8357, 0.3881], ["O", "6i", 0.1691, 0.8309, 0.8077]], "relaxed_in": "PBE+D3", "starting_structure": "a measured one from the Crystallography Open Database"}, "notes_on_the_results": {"notes": ["Electronic permittivity ε∞, with the ions held: 5.25 in the plane of a and b and 4.62 along c, with a mean of 5.04. Well below the gap and above the vibrations, the mean gives a refractive index of 2.245, and the birefringence is 0.140, with the lower index for a field along c.", "Born charges in e, as means over directions, with their range over an element's sites: Ba +2.65 to +3.19, Nb +5.77 to +7.28, O −3.05 to −2.43.", "Static permittivity, with the ions free and the cell held: 105 in the plane of a and b and 23.7 along c, with a mean of 77.8. Of the 72.8 that the ions add to the mean, 28.7 comes from the vibration at 104 cm⁻¹ (kinetic energy 58% O and 38% Ba), 21.2 from that at 63 cm⁻¹ (71% Ba and 20% O) and 7.70 from that at 106 cm⁻¹ (70% Ba and 27% O). The polar vibrations' mean frequency, weighted by what each adds and taken over inverse squares, is 89 cm⁻¹.", "Optical vibrations at Γ, without the longitudinal shift, run from 63 to 829 cm⁻¹, and number 69. The lowest one's kinetic energy is 71% Ba and 20% O, and the highest one's 96% O. With the field that a long polar wave brings, the highest frequency in any direction is 834 cm⁻¹."]}, "run_times": {"this_calculation": ["Our DFT code, PBE+D3 DFPT Γ-point phonons, permittivity and Born charges with their ground state (24 atoms, 75 k-points, 144-point k-mesh for the field's response in a reduced basis): 8.4 min on 16 vCPUs (Intel Xeon)."]}}